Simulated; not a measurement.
{"formula": "Mg2Co5Ge4", "space_group": "Fmmm", "property": "plasma frequency and Fermi velocity", "method": {"name": "r²SCAN", "program": "The DFT code and BoltzTraP2 26.3.1", "known_error": "In our tests on 28 metals, its plasma frequencies missed the measured ones by 13% in the median and were mostly too high, most of all in the magnets Fe and FeSn, at 1.7 and 2.6 times the measured."}, "notes": ["BoltzTraP2 interpolated the bands from 1480 irreducible k-points. The sums over the Fermi surface are at 300 K, without spin–orbit coupling. The plasma frequency is Drude's, unscreened. All electrons are taken to have one mean free path λ, which isn't calculated. Correlations that make electrons heavier are left out.", "These are the figures of the magnetic order that is given, and can change much with that order.", "The remaining notes are on the crystal's structure and ground state.", "r²SCAN puts the magnetic metals Cr, Fe and Co too low in energy beside many of their compounds, so one that has been made can seem unstable, most of all where that element is among its competing phases.", "r²SCAN can give a metal moments that are too large, or that the real one lacks, and can choose the wrong order."], "caution": "The crystal's structure or ground state is in some doubt; see the notes after the results.", "structure": {"cell": {"a": 5.094, "b": 8.807, "c": 14.45}, "sites": [["Mg", "8i", 0, 0, 0.3936], ["Co", "4a", 0, 0, 0], ["Co", "8e", 0.25, 0.25, 0], ["Co", "8f", 0.25, 0.25, 0.25], ["Ge", "16m", 0, 0.16, 0.1299]], "relaxed_in": "r²SCAN", "starting_structure": "a calculated one from the Alexandria database"}, "values": {"plasma_frequency_eV": 3.18, "rms_fermi_velocity_1e5_m_per_s": 3.64, "resistivity_times_mean_free_path_1e-16_ohm_m2": 19.6, "lowest_plasma_frequency_eV": 2.3, "highest_plasma_frequency_eV": 4.35, "resistivity_times_mean_free_path_along_best_axis_1e-16_ohm_m2": 11.8, "resistivity_times_mean_free_path_along_worst_axis_1e-16_ohm_m2": 32.4, "spin_polarisation_of_current_percent": -39}, "ground_state": {"method": "r²SCAN", "program": "dft", "energy_above_hull_meV_per_atom": 145, "magnetic_order": "ferrimagnetic", "kind_of_order_is_decided_in_this_method": false}, "notes_on_the_results": {"notes": ["The plasma frequency is 4.35 eV along c, 2.48 along a and 2.30 along b, with a root mean square of 3.18.", "The resistivity times λ is 11.8 × 10⁻¹⁶ Ω m² along c, 26.8 along a and 32.4 along b, with a harmonic mean of 19.6.", "The mean plasma frequency is 1.76 eV for the majority spin and 2.66 eV for the minority spin, which add in squares. In these sums the two spins have 0.11 and 0.32 states per eV and atom, with root-mean-square velocities of 3.89 and 3.55 × 10⁵ m/s. With one relaxation time, the current's spin polarisation is 39%, in favour of the minority spin.", "The remaining notes are on the crystal's structure and ground state.", "The magnetic order is undecided, since the lowest states are too close to rank with confidence."]}, "run_times": {"this_property": ["r²SCAN single point with band energies, 9 runs (11 atoms, 600 k-points, spin-polarised): from 30 s (bands at 520 k-points) to 88 s (bands at 320 k-points) on 16 vCPUs, summing to 7.0 min.", "BoltzTraP2, band interpolation and Boltzmann transport, 4 runs (11 atoms, 11 bands): from 5 s (88 irreducible k-points) to 16 s (1,480 irreducible k-points) on 4 vCPUs (AMD EPYC), summing to 35 s.", "Together these used 1.9 vCPU-hours."]}}